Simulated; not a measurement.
{"series": "Exchange of hydroxide, oxide or water for Cl⁻, and a proton, to give Nb(V) with 1 × chloride, at a net charge of q", "what_changes": "the net charge q, by protons", "about": "These values are gathered from the members' own records, and the series may have further members that aren't given here. A pair of members is compared in the methods that have both. The methods disagree on it if two put it in opposite orders, each by more than any stated margin, and it's otherwise too close to tell if one is within that margin. Signs are counted likewise. A percentage is null where the mean size is within the margin. Agreement between methods doesn't show that they're right.", "quantities": [{"quantity": "log₁₀ K of exchange, with 12 outer waters", "methods_and_checks": ["Single points in def2-TZVPD and SMD water, with any CCSD(T) in a local approximation (DLPNO) and near its basis limit, on B3LYP-D4's structures and vibrations of the lowest forms that a learned potential proposed, at 25 °C. Any CCSD(T) has ωB97M-V's outer waters. All methods share their arrangements, which scatter by about 6 kJ/mol a solute, so small differences between members may be chance. We found too few measured constants of this sort to check it. As a rough guide, this is the check of our binding constants. Against 553 binding constants that were measured, or follow from measured constants, ωB97M-V's values with 12 outer waters were 2.5 powers of ten off on average (50% of their mean size), with a mean error of +1.8.", "The local approximation can err more for a metal's oxo ions than for other species. On seven such reactions it was within 0.04 eV of canonical CCSD(T) for four, and off by 1.0, 2.2 and 2.3 powers of ten for the rest, the last being for HMnO₄'s pKa with no outer waters, which it puts at −2.0 against the canonical −4.3 (about 50% off)."], "members": [{"member": "q = 0", "note": "[NbO(OH)₃(H₂O)₂] + Cl⁻ + H⁺ ⇌ [NbOCl(OH)₂(H₂O)₂] + H₂O.", "ωB97M-V": -0.7, "PBE0-D3(BJ)": -0.8, "r²SCAN-D4": -2.8, "CCSD(T)": 1.3}, {"member": "q = −1", "note": "[NbO(OH)₄(H₂O)]⁻ + Cl⁻ + H⁺ ⇌ [NbOCl(OH)₃(H₂O)]⁻ + H₂O.", "ωB97M-V": 3.5, "PBE0-D3(BJ)": 3.0, "r²SCAN-D4": 1.8, "CCSD(T)": 5.2}], "agreement": {"margin": 0.5, "all methods": {"on_each_member's_sign": {"agree": 1, "disagree": 1}, "on_each_pair's_order": {"agree": 1, "disagree": 0}}, "PBE0-D3(BJ) against ωB97M-V": {"on_each_member's_sign": {"agree": 2, "disagree": 0}, "on_each_pair's_order": {"agree": 1, "disagree": 0}, "mean_difference": -0.3, "mean_absolute_difference_as_percent_of_the_mean_size": 14.3, "mean_absolute_difference_in_changes_between_members_as_percent_of_their_mean_size": 9.5}, "r²SCAN-D4 against ωB97M-V": {"on_each_member's_sign": {"agree": 2, "disagree": 0}, "on_each_pair's_order": {"agree": 1, "disagree": 0}, "mean_difference": -1.9, "mean_absolute_difference_as_percent_of_the_mean_size": 90.5, "mean_absolute_difference_in_changes_between_members_as_percent_of_their_mean_size": 9.5}, "CCSD(T) against ωB97M-V": {"on_each_member's_sign": {"agree": 1, "disagree": 1}, "on_each_pair's_order": {"agree": 1, "disagree": 0}, "mean_difference": 1.85, "mean_absolute_difference_as_percent_of_the_mean_size": 88.1, "mean_absolute_difference_in_changes_between_members_as_percent_of_their_mean_size": 7.1}}}, {"quantity": "log₁₀ K of exchange, with no outer waters", "methods_and_checks": ["Single points in def2-TZVPD and SMD water, with any CCSD(T) in a local approximation (DLPNO) and near its basis limit, on B3LYP-D4's structures and vibrations of the lowest forms that a learned potential proposed, at 25 °C. Each species' form was chosen by ωB97M-V, allowing for outer waters, and so needn't be its lowest without them, or in another method. We found too few measured constants of this sort to check it. As a rough guide, this is the check of our binding constants. Against 553 binding constants that were measured, or follow from measured constants, ωB97M-V's values with no outer waters were 9.3 powers of ten off on average (185% of their mean size), with a mean error of +9.3.", "The local approximation can err more for a metal's oxo ions than for other species. On seven such reactions it was within 0.04 eV of canonical CCSD(T) for four, and off by 1.0, 2.2 and 2.3 powers of ten for the rest, the last being for HMnO₄'s pKa with no outer waters, which it puts at −2.0 against the canonical −4.3 (about 50% off)."], "members": [{"member": "q = 0", "note": "[NbO(OH)₃(H₂O)₂] + Cl⁻ + H⁺ ⇌ [NbOCl(OH)₂(H₂O)₂] + H₂O.", "ωB97M-V": 6.7, "PBE0-D3(BJ)": 10.0, "r²SCAN-D4": 8.6, "LC-ωPBE-D3(BJ)": 10.1, "CCSD(T)": 10.4}, {"member": "q = −1", "note": "[NbO(OH)₄(H₂O)]⁻ + Cl⁻ + H⁺ ⇌ [NbOCl(OH)₃(H₂O)]⁻ + H₂O.", "ωB97M-V": 10.1, "PBE0-D3(BJ)": 13.3, "r²SCAN-D4": 11.9, "LC-ωPBE-D3(BJ)": 13.2, "CCSD(T)": 13.3}], "agreement": {"margin": 0.5, "all methods": {"on_each_member's_sign": {"agree": 2, "disagree": 0}, "on_each_pair's_order": {"agree": 1, "disagree": 0}}, "PBE0-D3(BJ) against ωB97M-V": {"on_each_member's_sign": {"agree": 2, "disagree": 0}, "on_each_pair's_order": {"agree": 1, "disagree": 0}, "mean_difference": 3.25, "mean_absolute_difference_as_percent_of_the_mean_size": 38.7, "mean_absolute_difference_in_changes_between_members_as_percent_of_their_mean_size": 2.9}, "r²SCAN-D4 against ωB97M-V": {"on_each_member's_sign": {"agree": 2, "disagree": 0}, "on_each_pair's_order": {"agree": 1, "disagree": 0}, "mean_difference": 1.85, "mean_absolute_difference_as_percent_of_the_mean_size": 22.0, "mean_absolute_difference_in_changes_between_members_as_percent_of_their_mean_size": 2.9}, "LC-ωPBE-D3(BJ) against ωB97M-V": {"on_each_member's_sign": {"agree": 2, "disagree": 0}, "on_each_pair's_order": {"agree": 1, "disagree": 0}, "mean_difference": 3.25, "mean_absolute_difference_as_percent_of_the_mean_size": 38.7, "mean_absolute_difference_in_changes_between_members_as_percent_of_their_mean_size": 8.8}, "CCSD(T) against ωB97M-V": {"on_each_member's_sign": {"agree": 2, "disagree": 0}, "on_each_pair's_order": {"agree": 1, "disagree": 0}, "mean_difference": 3.45, "mean_absolute_difference_as_percent_of_the_mean_size": 41.1, "mean_absolute_difference_in_changes_between_members_as_percent_of_their_mean_size": 14.7}}}, {"quantity": "the product's shortest bond from the centre to that ligand, in Å", "methods_and_checks": ["B3LYP-D4 in C-PCM water, with no outer waters. Each species' form was chosen by ωB97M-V, allowing for outer waters, and so needn't be its lowest without them, or in another method."], "members": [{"member": "q = 0", "note": "In [NbOCl(OH)₂(H₂O)₂].", "B3LYP-D4": 2.481}, {"member": "q = −1", "note": "In [NbOCl(OH)₃(H₂O)]⁻.", "B3LYP-D4": 2.799}]}]}